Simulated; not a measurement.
{"formula": "ZnP2O6", "space_group": "C2/c", "property": "vacancy", "of": {"defect": "Zn vacancy", "charge": 0}, "method": {"name": "r²SCAN supercell, relaxed in a fixed cell", "program": "dft", "known_error": "In 25 pure metals the vacancy's energy was 0.3 eV from the measured one on average and up to 1.1 eV off, and five vacancies other than O's in compounds with a gap were 0.2 to 1.1 eV too low; no alloy or metallic compound was checked, and of magnetic compounds only two oxides, whose O vacancies were 0.3 and 0.9 eV too high."}, "notes": ["It is in a supercell of 108 atoms that repeats every 10.2 Å.", "In the compound the chemical potential of Zn is at most its element's, and wherever it is lower, the vacancy costs less by as much.", "Only the neutral defect was calculated, though in a crystal with a gap a charged one may cost less.", "The remaining notes are on the crystal's structure and ground state.", "The gap in r²SCAN is typically 20 to 30% too narrow, by our tests."], "caution": "Some of these results are doubtful; see the notes after them.", "values": {"formation_energy_with_its_atom_put_in_its_element_eV": 8.32, "the_same_with_no_atom_moved_eV": 8.7, "element_as": "hcp Zn (space group P6_3/mmc)", "change_of_net_moment_muB": 2.0}, "structure": {"cell": {"a": 9.752, "b": 8.874, "c": 4.982, "beta": 108.44}, "sites": [["Zn", "4e", 0, 0.117, 0.25], ["P", "8f", 0.2132, 0.4101, 0.241], ["O", "8f", 0.125, 0.0734, 0.6578], ["O", "8f", 0.148, 0.494, 0.4584], ["O", "8f", 0.1495, 0.2571, 0.191]], "relaxed_in": "r²SCAN", "starting_structure": "a measured one from the Crystallography Open Database"}, "ground_state": {"method": "r²SCAN", "program": "dft", "energy_above_hull_meV_per_atom": 0, "magnetic_order": "none"}, "notes_on_the_results": {"notes": ["Relaxing moves the nearest atoms: 6 O by up to 0.16 Å outwards.", "The crystal's gap in r²SCAN is 5.71 eV, and the vacancy leaves 2.0 empty states about 0.2 eV above the valence band.", "Many real oxides, nitrides and halides trap a hole on one or two anions beside a cation's vacancy, and a functional without exact exchange tends to spread it. So such a vacancy's empty levels may lie much deeper in the gap, and nothing here shows that it is a shallow acceptor.", "A learned potential (PET-OMat) gave DFT its first guess, and found no other low minimum by pushing the atoms around this vacancy. Four further starting structures for DFT had a new bond between two of the vacancy's anions. Those gave no clearly lower form."]}, "run_times": {"this_property": ["The learned potential PET-OMat, relaxations of a supercell with a vacancy (107 atoms, 1 defect position): 2.2 min on 16 vCPUs (AMD EPYC).", "r²SCAN relaxation in a fixed cell, 11 runs (6 k-points): from 42 s (108 atoms, 7 steps) to 2.2 min (107 atoms, spin-polarised, 9 steps) on 16 vCPUs (AMD EPYC), summing to 15 min.", "r²SCAN single point, 23 runs (107 atoms, spin-polarised): from 45 s to 1.8 min (both of those: 6 k-points) on 16 vCPUs (AMD EPYC), summing to 25 min.", "r²SCAN single point, 2 runs (18 atoms): 12 s (36 k-points) and 23 s (72 k-points) on 4 vCPUs (AMD EPYC).", "Together these used 11 vCPU-hours.", "Its runs, timed or not, include those on the perfect crystal, but not any shared ones behind its element's energy."]}}